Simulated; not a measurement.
{"formula": "TbErAg2Se4", "space_group": "Cmm2", "property": "point defect", "of": {"defect": "Sr on Ag's site"}, "method": {"name": "r²SCAN supercell at one k-point, searched from several starting structures in PBEsol, corrected for its size, and set against HSE06's band edges", "program": "VASP 6.6.1, with our DFT code for the band edges and the permittivity, and pydefect 0.10.1 for the correction"}, "notes": ["Charges from +1 to −1 were calculated, in a supercell of 48 atoms whose images lie 9.6 Å apart. There, at one mean-value k-point, away from Γ, VASP relaxed seven defect structures with PBEsol, and then, with r²SCAN, the best at each charge that the defect held. A relaxation stops, often at its first step in the second functional, once it is predicted to gain under 4 meV more in the first or 8 meV in the second, and that gain is counted. One that runs out of steps may have up to 50 meV left. The size correction (after Kumagai and Oba) uses a static permittivity of 17.3 to 17.9 by axis.", "Only the nearest neighbours are listed, so longer bonds may be left out.", "The remaining notes are on the crystal's structure and ground state.", "Tb and Er are calculated as trivalent, with their 4f electrons held in the core, so those moments and levels are left out. Their PAW files are pslibrary's, regenerated with an added f projector that was set by agreement with VASP.", "r²SCAN puts Cu's and Ag's filled d levels too high, so such a compound's gap is typically 0.6 to 1.1 eV too narrow, and can close."], "caution": "Some of these results are doubtful; see the notes after them.", "structure": {"cell": {"a": 9.553, "b": 9.552, "c": 4.262}, "sites": [["Ag", "4c", 0.25, 0.25, 0], ["Tb", "2a", 0, 0, 0.2108], ["Er", "2b", 0, 0.5, 0.7845], ["Se", "4d", 0.204, 0, 0.7191], ["Se", "4e", 0, 0.3005, 0.2757]], "relaxed_in": "r²SCAN", "starting_structure": "a calculated one from the Open Quantum Materials Database"}, "values": {"host_band_gap_eV": 1.82, "stable_charges": [1, 0], "transition_levels": [{"charges": "+1/0", "above_valence_band_eV": 1.8, "below_conduction_band_eV": 0.02, "kind": "shallow donor"}], "formation_energy_with_fermi_level_at_valence_band_top_eV": {"+1": 1.11, "0": 2.92}, "formation_energy_with_fermi_level_in_mid_gap_eV": 2.03, "growth_for_these_energies": {"favours_the_defect": "most", "chemical_potentials_from_elements_at_0_K_eV": {"Sr": -4.48, "Ag": 0.0}, "in_equilibrium_with": ["elemental Ag", "solid TbAgSe₂ (structure by analogy)", "solid SrEr₂Se₄ from the Materials Project"]}}, "ground_state": {"method": "r²SCAN", "program": "our DFT code", "energy_above_hull_meV_per_atom": 0, "magnetic_order_without_4f_moments": "none"}, "notes_on_the_results": {"notes": ["Aligned by the mean electrostatic potential, HSE06's valence-band top lies 0.30 eV below r²SCAN's, and its conduction-band bottom 0.17 eV above r²SCAN's, whose gap is 1.35 eV with the supercell's settings. The 4f electrons of Tb and Er are held in the core, so any band edge, level or trapping that they would bring is left out. Unless it is said below, a deep level stays put while those edges move, so its depth changes by that edge's shift.", "The level (+1/0) is shallow: no deeper state of its electron was found by a search that began in PBEsol, and a hydrogen-like model with a calculated band mass of 0.42 free-electron masses binds it by roughly 0.018 eV.", "At a charge of +1, it has 6 Se at 2.85 to 3.18 Å, where Ag had 4 Se at 2.71 Å, and lies 0.8 Å off the site.", "At a charge of −1 the extra electrons spread widely from each of the search's usual starting structures that settled in PBEsol, whose conduction band lies too low. So two distorted starting structures were relaxed again at a k-point where that band lies 0.48 eV higher. None gave a settled structure with those electrons localised in the gap. A DX centre isn't ruled out."], "on_the_method": {"known_error": "Twenty donors' levels were 0.15 eV from measured ones on average, but the seven deeper than 0.1 eV were 0.4 off and the worst 1.4; formation energies were 0.5 eV off for Schottky and Frenkel pairs, nearly all in halides, and a like calculation of neutral oxygen vacancies was 0.8 eV off."}}, "run_times": {"this_property": ["Our DFT code, r²SCAN single point (8 atoms, 48 k-points): 22 s on 4 vCPUs (Intel Xeon).", "Our DFT code, HSE06 single point with band energies (8 atoms, 105 k-points, bands at 3 k-points): 94 s on 16 vCPUs (AMD EPYC).", "Our DFT code, r²SCAN single point with band energies (8 atoms, 108 k-points, bands at 4 k-points): 29 s on 4 vCPUs (Intel Xeon).", "Our DFT code, r²SCAN DFPT Γ-point phonons, permittivity and Born charges with their ground state (8 atoms, 128 k-points, 1,024-point k-mesh for the field's response in a reduced basis): 8.3 min on 16 vCPUs (Intel Xeon).", "pydefect, finite-size charge corrections, 6 runs: 2 s each on 4 vCPUs (Intel Xeon), summing to 12 s.", "Its runs, timed or not, include those on the perfect crystal, and any on an element, but not those behind its hull of competing phases."]}}